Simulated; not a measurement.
{"formula": "Cs2KUF8", "space_group": "I-4m2", "property": "orbital make-up of the electronic states", "method": {"name": "r²SCAN+U (U = 1 eV on uranium), with Löwdin's projections of the states", "program": "dft", "known_error": "We haven't tested it with a U on an f shell, and without a U another choice of orbitals often changes a share by 10 to 60% of itself, and typically moves a centre by 0.1 eV, or by 0.3 for an early metal's d and 0.7 for a metal's p."}, "notes": ["The DFT code projects the states on free atoms' orbitals, made orthogonal by Löwdin's method, and our own script averages over energy, so counts and shares are approximate.", "A shell's centre is the mean energy of the middle 80% of its filled states, over all its element's atoms, and its marks are the means around their 10% and 90% points. Its count includes its share of the bonds, so a formally empty shell has one too.", "What a shell has below the lowest energy that is counted, as in the 2s bands of N, O and F, is left out, so its count can be short.", "Energies are from the valence-band top, and states are counted down to −12 eV, or −17 for Cs 5p and K 3p. A shell may have gaps between its marks, so its centre is a mean and needn't be a level. Weight in a distant band can pull a mark far out, and the centre too.", "The U lowers the filled states of the shell that it acts on and raises the empty ones, so these figures depend on its size.", "In reality the 5f states of U are much changed by spin–orbit coupling and by correlation, which are left out, so their figures are only a rough guide.", "The shares of the highest filled and the lowest empty state are means over any states that are degenerate with them. Those within 0.3 eV can differ, since a flatter band nearby can outweigh that state.", "The rest of the states lies in shells that aren't named, such as most elements' outer s, or in no orbital, as between the atoms. Most metals' empty p shells aren't projected on, so their neighbours' counts and shares take in part of that weight.", "The empty d shell of Cs isn't projected on, so the other atoms' shares take in part of that weight.", "The d shell of U is wide enough to take in part of the neighbours' states, so its weight in the filled states can be too high.", "These states are calculated without spin–orbit coupling, which would split Cs 5p.", "The remaining notes are on the crystal's structure and ground state.", "The ground state's moments on uranium are the spins alone, without the orbital moments that spin–orbit coupling brings. The real moments on uranium, and their order, may be quite different, or they may vanish.", "In our tests on UO₂, CeO₂ and CeF₃, the gap in r²SCAN+U was about 1 to 3 eV too narrow (against the measured gaps in Chen and Kaltsoyannis, J. Phys. Chem. C 126, 11426, 2022; Lukens et al., Chemical Science, 2023; and Itoh et al., Journal of Luminescence, 2009).", "With spin–orbit coupling a gap in r²SCAN+U is usually too narrow, so it needn't be nearer the real one than the gap without.", "r²SCAN+U can choose the wrong magnetic order, or give one to a crystal that really has none."], "caution": "The crystal's structure or ground state is in some doubt; see the notes after the results.", "values": {"filled_shells": {"Cs 5p": {"electrons_per_atom": 5.9, "centre_eV": -6.24, "lower_mark_eV": -6.6, "upper_mark_eV": -4.2}, "K 3p": {"electrons_per_atom": 6.0, "centre_eV": -11.84, "lower_mark_eV": -11.9, "upper_mark_eV": -11.8}, "U 6d": {"electrons_per_atom": 1.3, "centre_eV": -4.48, "lower_mark_eV": -5.3, "upper_mark_eV": -4.1}, "U 5f": {"electrons_per_atom": 2.3, "centre_eV": -2.21, "lower_mark_eV": -4.0, "upper_mark_eV": 0.0}, "F 2p": {"electrons_per_atom": 5.6, "centre_eV": -3.25, "lower_mark_eV": -4.7, "upper_mark_eV": -2.2}}, "shares_within_0.3_eV_of_the_valence_band_top_percent": {"U 5f": 83, "F 2p": 15, "the rest": 2}, "shares_within_0.3_eV_of_the_conduction_band_bottom_percent": {"U 5f": 89, "F 2p": 9, "the rest": 2}, "shares_of_the_highest_filled_state_percent": {"U 5f": 82, "F 2p": 16, "the rest": 2}, "shares_of_the_lowest_empty_state_percent": {"U 5f": 88, "F 2p": 9, "the rest": 3}, "other_spins_edge_below_the_valence_band_top_eV": 2.09, "other_spins_edge_above_the_conduction_band_bottom_eV": 0.74, "top_and_bottom_have_opposite_spins": false}, "structure": {"cell": {"a": 6.431, "c": 11.947}, "sites": [["Cs", "2a", 0, 0, 0], ["Cs", "2c", 0, 0.5, 0.25], ["K", "2b", 0, 0, 0.5], ["U", "2d", 0, 0.5, 0.75], ["F", "16j", 0.1933, 0.2972, 0.6436]], "relaxed_in": "r²SCAN+U (U = 1 eV on uranium)", "starting_structure": "a calculated one from the Alexandria database"}, "ground_state": {"method": "r²SCAN+U", "program": "dft", "energy_above_hull_meV_per_atom": 23, "magnetic_order": "ferromagnetic", "kind_of_order_is_decided_in_this_method": false}, "notes_on_the_results": {"notes": ["The highest energy at which Cs 5p holds most of the states is −6.08 eV, and the next band begins 1.30 eV above that. The highest energy at which K 3p holds most of the states is −11.78 eV, and the next band begins 5.05 eV above that.", "The remaining notes are on the crystal's structure and ground state.", "The magnetic order is undecided, since the lowest states are too close to rank with confidence.", "The electrons with a U may settle in several states, and this is the lowest that a search found in this cell."]}, "run_times": {"this_property": ["r²SCAN+U single point with density of states (12 atoms, 5×5×5 k-mesh, 10×10×10 k-mesh for the density of states, spin-polarised): 59 s on 16 vCPUs (Intel Xeon)."]}}